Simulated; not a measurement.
{"material": "amorphous As₃₉Se₆₁", "family": "selector and phase-change alloys", "design": {"base": "As", "second": "Se", "second_percent": 61, "third": null, "third_percent": 0, "fourth": null, "fourth_percent": 0}, "nominal_atomic_percent": {"As": 39.0, "Se": 61.0}, "method": "One cell of this glass, which learned potentials quenched from the melt and DFT then relaxed. One cell's values scatter about the glass's. The melts were cooled under a load, which was chosen to bring six trial glasses near their measured densities. So fast a quench leaves more disorder than a real glass has, and the composition may really crystallise or unmix. The cells were relaxed in r²SCAN+rVV10 at one k-point, without spin, first by VASP and then more tightly by our DFT code, which moved this cell's atoms by up to 0.99 Å. The density, the neighbours, the spectrum and HSE06's levels are our DFT code's, of the cells as it left them. The moduli, the formation energy and any dielectric constant are VASP's, of the cells as VASP had left them. A cell counts as relaxed if no force is over 0.15 eV/Å. A learned potential proposes how the ions follow a strain or a field, and directions in which it slides are pinned. That can leave one cell's modulus a fifth too high. The moduli are Voigt's averages, an upper bound. Neighbours are counted within 0.4 Å of the sum of their covalent radii but not across four-membered rings, and their means are over the atoms. The mean bond length averages each kind of bond's median. The formation energy is from the elements' crystals and molecules, whose runs had their own cutoff and k-meshes, with no correction. The electrons' responses are plain r²SCAN's. The spectrum is our DFT code's, of independent electrons on a 2×2×2 mesh, with the empty bands raised by HSE06's shift. Tauc's line is fitted where α is 100,000 to 400,000 per cm. The index is at 1550 nm, from that spectrum alone. The index leaves out the defects' absorption, below the Tauc gap or under 0.25 eV in r²SCAN. From that cut up to the foot of the range of Tauc's fit, or to 0.2 eV above the cut if that is higher, ε₂ is capped by a curve of Tauc's form, (1 − cut/E)², which is scaled to meet the spectrum there, so that ε₂ falls to zero with no step. That shape is a choice. The cut, and the share of ε₂ that the cap keeps, are the whole glass's. A nearly gapless cell's index can be a fifth from the others'. In plain r²SCAN this cell's gap is 1.01 eV at Γ, but 0.91 eV on the spectrum's mesh, so a gap at Γ overstates its band gap.", "check_against_measurements": {"summary": "Against measurements on chalcogenide films and glasses, this method's mean error, and its root-mean-square error in a change, were: density 3% low and 4% (32 cases, and 1 with no value); Young's modulus 14% low and 20% (32 cases); index 7% high and 11% (18 cases); dielectric constant κ 4% high and 24% (8 cases, and 2 with no value); Tauc gap 22% low and 29% (27 cases). Over amorphous materials of all sorts, they were 1% high and 2% for 50 bond lengths, and 1% high and 13% for 53 coordination numbers. Between like materials the Tauc gap did no better than predicting no change. There were too few cases to judge dielectric constant κ. No formation energy or thermal conductivity was compared. The check didn't have the cap on the spectrum, or our DFT code's relaxation, spectra and levels, so the errors with those are untested.", "properties": {"density": {"bar": "met", "least_change_taken_as_resolved": "10%"}, "Young's modulus": {"bar": "missed, with an error in a change of 20%, against a bar of 13% and 44% for predicting no change", "least_change_taken_as_resolved": "22%"}, "refractive index": {"bar": "missed, with an error in a change of 11%, against a bar of 3.5% and 22% for predicting no change", "least_change_taken_as_resolved": "13%"}, "mean bond length": {"bar": "missed, with an error in a change of 2.7% among films, against a bar of 2% and 22% for predicting no change", "least_change_taken_as_resolved": "4%"}, "mean coordination number": {"bar": "missed, with an error in a change of 13% (15% among films), against a bar of 10% and 69% for predicting no change", "least_change_taken_as_resolved": "17%"}}, "failed": {"Tauc gap, between like materials": "an error in a change of 29%, against a bar of 9% and 24% for predicting no change"}}, "atoms_in_the_cell": {"As": 38, "Se": 60}, "density_g_per_cm3": 4.414, "youngs_modulus_gpa": null, "mean_coordination": 2.388, "mean_bond_length_angstrom": 2.42, "formation_energy_ev_per_atom": -0.021, "static_dielectric_constant": null, "refractive_index": 2.868, "tauc_gap_ev": 1.514, "bulk_modulus_gpa": null, "shear_modulus_gpa": null, "electronic_dielectric_constant": null, "hse06_gap_between_levels_at_gamma_ev": 1.375, "failures": [], "structure_from_the_learned_potential": {"cubic_cell_side_angstrom": 14.133, "positions_angstrom": {"As": [[3.617, 5.269, 11.008], [9.454, 12.023, 13.776], [4.239, 9.175, 4.244], [11.144, 8.11, 1.911], [8.379, 12.024, 8.906], [4.092, 11.926, 9.467], [13.206, 7.256, 12.421], [1.994, 2.008, 0.182], [0.28, 3.561, 5.931], [9.958, 1.649, 7.78], [6.517, 6.2, 6.11], [2.797, 5.633, 5.642], [1.578, 11.302, 0.629], [13.383, 7.169, 2.496], [11.063, 4.683, 12.092], [10.837, 0.351, 3.225], [6.2, 12.497, 6.064], [10.039, 6.513, 4.707], [4.98, 10.02, 1.056], [5.052, 4.091, 13.645], [10.786, 6.516, 9.552], [13.152, 1.558, 1.268], [7.724, 13.037, 2.893], [13.265, 3.997, 0.854], [13.5, 0.1, 5.409], [3.478, 2.509, 7.344], [11.77, 8.883, 9.253], [6.141, 10.846, 11.83], [13.12, 14.049, 9.153], [12.526, 12.529, 12.548], [3.633, 8.591, 10.91], [4.483, 0.068, 12.261], [6.912, 2.847, 4.654], [7.37, 7.036, 10.903], [0.984, 10.605, 3.925], [5.693, 1.323, 1.71], [8.266, 4.448, 12.897], [9.166, 4.052, 7.464]], "Se": [[10.864, 6.918, 13.007], [8.872, 1.208, 9.915], [9.565, 11.683, 2.047], [1.112, 2.39, 7.876], [7.865, 2.086, 13.402], [11.783, 12.349, 10.254], [3.316, 5.702, 13.366], [0.521, 5.878, 6.489], [12.45, 12.79, 3.803], [9.636, 6.317, 2.328], [4.884, 8.001, 6.272], [2.903, 9.37, 0.009], [12.939, 4.859, 3.054], [3.242, 14.105, 0.185], [13.839, 10.379, 1.894], [11.948, 2.083, 9.074], [4.342, 3.338, 1.673], [14.015, 1.301, 13.157], [10.719, 9.394, 7.155], [6.805, 5.555, 0.269], [6.816, 2.434, 6.927], [3.877, 4.846, 7.665], [12.636, 8.872, 5.861], [7.123, 4.576, 10.803], [5.336, 8.04, 2.414], [2.534, 3.081, 11.0], [1.172, 1.273, 2.323], [11.321, 10.545, 13.33], [6.162, 12.761, 13.302], [13.43, 5.032, 11.553], [4.183, 2.079, 9.665], [9.439, 4.151, 5.063], [7.034, 13.969, 9.383], [12.366, 13.003, 7.141], [10.826, 14.0, 13.436], [8.066, 7.785, 5.209], [8.622, 7.378, 8.881], [1.946, 6.908, 10.386], [8.383, 10.732, 10.967], [6.593, 9.205, 13.526], [2.754, 9.952, 9.139], [6.737, 10.762, 7.699], [8.006, 2.23, 1.638], [11.391, 5.316, 7.629], [3.825, 11.944, 5.91], [5.677, 4.994, 4.199], [11.054, 3.479, 0.1], [6.875, 11.179, 4.182], [2.671, 11.879, 2.715], [1.964, 8.378, 4.07], [11.981, 1.886, 4.757], [5.211, 1.041, 4.016], [2.808, 12.74, 11.322], [8.934, 14.107, 4.686], [2.286, 3.496, 4.601], [13.844, 8.53, 8.325], [5.519, 7.762, 9.553], [2.977, 13.187, 7.707], [0.339, 7.104, 0.358], [11.061, 9.432, 3.94]]}}, "structure_relaxed_by_dft": {"cubic_cell_side_angstrom": 14.184, "positions_angstrom": {"As": [[3.372, 5.098, 10.963], [9.607, 11.846, 14.026], [4.38, 9.172, 4.13], [11.011, 8.041, 1.895], [8.404, 12.013, 9.009], [4.199, 11.802, 9.493], [13.119, 7.359, 12.274], [2.121, 1.876, 0.088], [14.174, 4.34, 5.736], [10.033, 1.483, 8.009], [6.56, 6.168, 6.117], [2.927, 5.868, 5.622], [1.478, 11.319, 0.72], [13.349, 7.1, 2.249], [10.998, 4.744, 11.905], [11.304, 0.035, 3.495], [6.339, 12.434, 6.105], [10.065, 6.374, 4.591], [5.078, 10.065, 1.046], [4.99, 4.064, 13.668], [10.67, 6.933, 9.353], [13.244, 1.488, 1.183], [8.055, 13.008, 2.958], [13.333, 3.883, 0.576], [13.938, 0.1, 5.735], [2.948, 2.591, 7.164], [11.469, 9.38, 9.512], [6.209, 10.89, 11.881], [13.409, 0.372, 9.601], [12.717, 12.781, 13.074], [3.584, 8.52, 10.959], [4.626, 0.005, 12.32], [7.009, 2.861, 4.57], [7.301, 7.038, 10.831], [1.026, 10.374, 3.943], [5.807, 1.315, 1.72], [8.212, 4.569, 12.953], [8.937, 3.711, 7.459]], "Se": [[10.818, 6.931, 12.956], [8.765, 1.097, 10.055], [9.927, 11.638, 2.263], [0.561, 2.763, 7.536], [7.893, 2.175, 13.424], [12.422, 12.636, 10.682], [3.199, 5.596, 13.334], [0.783, 6.412, 6.702], [12.735, 12.56, 4.482], [9.551, 6.178, 2.218], [5.012, 8.066, 6.228], [2.956, 9.504, 0.02], [12.812, 4.783, 2.719], [3.351, 14.02, 0.18], [13.83, 10.265, 1.973], [11.768, 2.266, 9.465], [4.303, 3.238, 1.652], [14.115, 1.238, 13.112], [10.742, 9.885, 7.27], [6.674, 5.547, 0.309], [6.877, 2.47, 6.926], [3.793, 4.77, 7.652], [12.505, 8.532, 6.449], [7.027, 4.612, 10.855], [5.598, 8.078, 2.379], [1.995, 3.104, 10.838], [1.222, 1.375, 2.254], [11.543, 10.576, 13.384], [6.36, 12.801, 13.337], [13.303, 5.192, 11.249], [3.404, 1.84, 9.449], [9.654, 3.942, 5.167], [6.955, 13.896, 9.439], [12.827, 13.317, 7.639], [10.663, 13.974, 13.597], [8.193, 7.696, 5.256], [8.413, 7.474, 8.733], [1.832, 6.903, 10.44], [8.458, 10.708, 11.046], [6.575, 9.177, 13.539], [2.704, 9.928, 9.213], [6.869, 10.688, 7.718], [8.093, 2.281, 1.591], [11.622, 6.3, 7.295], [3.972, 11.893, 5.905], [5.742, 4.979, 4.175], [11.186, 3.325, 13.838], [7.145, 11.173, 4.24], [2.508, 11.943, 2.812], [2.21, 8.256, 3.616], [12.385, 1.745, 4.901], [5.38, 1.031, 4.063], [3.018, 12.672, 11.392], [9.217, 14.163, 4.752], [1.974, 3.979, 4.417], [13.655, 8.969, 8.8], [5.366, 7.655, 9.535], [3.21, 13.173, 7.735], [0.245, 7.091, 0.123], [11.044, 9.065, 4.076]]}}, "structure_as_vasp_had_left_it": {"cubic_cell_side_angstrom": 14.201, "positions_angstrom": {"As": [[3.541, 5.23, 11.065], [9.53, 11.972, 13.879], [4.311, 9.23, 4.257], [11.116, 8.08, 1.908], [8.357, 12.055, 8.985], [4.238, 11.891, 9.536], [13.252, 7.343, 12.423], [2.051, 1.927, 0.154], [0.197, 3.733, 5.857], [9.99, 1.533, 7.842], [6.505, 6.214, 6.168], [2.875, 5.68, 5.556], [1.526, 11.482, 0.728], [13.449, 7.212, 2.426], [11.12, 4.732, 12.107], [10.923, 0.293, 3.285], [6.254, 12.455, 6.06], [10.035, 6.486, 4.738], [5.046, 10.088, 1.104], [5.092, 4.172, 13.786], [10.84, 6.638, 9.421], [13.241, 1.528, 1.261], [7.811, 13.048, 2.874], [13.418, 3.962, 0.781], [13.635, 0.133, 5.439], [3.335, 2.589, 7.358], [11.912, 9.113, 9.276], [6.146, 10.87, 11.935], [13.247, 0.051, 9.295], [12.645, 12.669, 12.734], [3.654, 8.595, 10.994], [4.641, 0.073, 12.321], [6.902, 2.863, 4.579], [7.419, 7.095, 10.94], [1.005, 10.713, 3.999], [5.741, 1.349, 1.709], [8.306, 4.615, 13.087], [8.942, 3.819, 7.449]], "Se": [[10.915, 6.953, 13.055], [8.803, 1.164, 9.951], [9.738, 11.769, 2.108], [0.969, 2.487, 7.81], [7.98, 2.205, 13.516], [11.991, 12.501, 10.391], [3.384, 5.795, 13.413], [0.572, 6.047, 6.363], [12.484, 12.794, 3.978], [9.697, 6.204, 2.355], [4.897, 8.037, 6.315], [2.979, 9.7, 14.109], [13.032, 4.893, 2.948], [3.347, 14.118, 0.157], [13.929, 10.388, 1.98], [11.878, 2.131, 9.205], [4.307, 3.322, 1.705], [14.099, 1.287, 13.201], [10.763, 9.446, 7.183], [6.821, 5.569, 0.493], [6.856, 2.469, 6.918], [3.81, 4.917, 7.686], [12.638, 8.857, 5.927], [7.048, 4.683, 11.034], [5.3, 8.029, 2.41], [2.359, 3.109, 11.03], [1.204, 1.195, 2.293], [11.466, 10.602, 13.384], [6.314, 12.814, 13.361], [13.456, 5.132, 11.507], [3.976, 2.085, 9.671], [9.419, 4.1, 5.079], [6.963, 13.98, 9.44], [12.582, 13.156, 7.274], [10.782, 14.016, 13.494], [8.086, 7.779, 5.254], [8.571, 7.293, 8.825], [1.91, 6.945, 10.503], [8.373, 10.704, 11.003], [6.597, 9.207, 13.634], [2.786, 9.987, 9.229], [6.8, 10.736, 7.704], [8.076, 2.267, 1.668], [11.542, 5.394, 7.68], [3.876, 11.901, 5.935], [5.654, 5.017, 4.234], [11.22, 3.447, 14.152], [7.038, 11.175, 4.193], [2.669, 12.02, 2.792], [2.009, 8.489, 4.145], [12.064, 1.871, 4.774], [5.254, 0.991, 4.019], [2.993, 12.816, 11.371], [8.967, 14.188, 4.684], [2.229, 3.562, 4.551], [13.912, 8.617, 8.311], [5.513, 7.764, 9.612], [3.214, 13.219, 7.768], [0.332, 7.196, 0.288], [10.951, 9.305, 3.978]]}}, "notes_on_the_results": {"why_null": "Values of youngs_modulus_gpa, bulk_modulus_gpa, shear_modulus_gpa, electronic_dielectric_constant and static_dielectric_constant that aren't known to be sound are left out."}, "run_times": ["melt and quench on a learned NEP in LAMMPS, and an anneal on PET-MAD-S 1.6, 6 runs (98 to 102 atoms): 662 to 705 s each on 4 vCPUs (Intel Xeon).", "r²SCAN+rVV10 relaxation in our DFT code, 6 runs (98 to 102 atoms): 206 to 463 s each on 8 vCPUs (Intel Xeon).", "r²SCAN optical spectrum and HSE06 levels in our DFT code, 6 runs (98 to 102 atoms): 139 to 333 s each on 16 vCPUs (AMD EPYC, Intel Xeon)."]}